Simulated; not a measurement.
{"formula": "CaSn2GeTe4", "space_group": "P2/m", "property": "Bader charges", "method": {"name": "r²SCAN+rVV10, with Bader's analysis of the density", "program": "our DFT code", "known_error": "In our tests on over 100 crystals, our DFT code's and VASP's mean charges of an element differed by 0.01 e in the median, and by about 0.3 e at most, in perchlorates, where our DFT code's match a calculation with all the electrons."}, "notes": ["Sites are numbered by element in the order of the structure's list, and are given only where an element's atoms differ by 0.05 e or more.", "A Bader charge is not an oxidation state: in a salt it's usually smaller, and in an alloy it also counts how the atoms share the space.", "Our own script averages the atoms' charges, and gives any maximum of the density on a bond between two like atoms of a non-metal or metalloid to those atoms.", "The values leave out spin–orbit coupling.", "The remaining notes are on the crystal's structure and ground state.", "The ground state's two gaps alone don't show whether spin–orbit coupling has inverted the bands.", "With spin–orbit coupling a gap in r²SCAN+rVV10 is usually too narrow, unless the bands are inverted, so it needn't be nearer the real one than the gap without."], "caution": "The crystal's structure or ground state is in some doubt; see the notes after the results.", "values": {"mean_charges_e": {"Ca": 1.43, "Sn": 0.74, "Ge": 0.48, "Te": -0.85}, "charges_of_unlike_sites_e": {"Sn1": 0.69, "Sn2": 0.79, "Te1": -0.76, "Te2": -0.94}, "mean_basin_volumes_Å3": {"Ca": 14.6, "Sn": 25.5, "Ge": 21.5, "Te": 39.6}}, "structure": {"cell": {"a": 7.672, "b": 4.413, "c": 7.689, "beta": 109.41}, "sites": [["Ca", "1a", 0, 0, 0], ["Sn", "1e", 0.5, 0.5, 0], ["Sn", "1g", 0.5, 0, 0.5], ["Ge", "1f", 0, 0.5, 0.5], ["Te", "2m", 0.238, 0, 0.7386], ["Te", "2n", 0.2428, 0.5, 0.2552]], "relaxed_in": "r²SCAN+rVV10", "starting_structure": "a calculated one from the Alexandria database"}, "ground_state": {"method": "r²SCAN+rVV10", "program": "our DFT code", "energy_above_hull_meV_per_atom": 60, "magnetic_order": "none"}, "notes_on_the_results": {"notes": ["The remaining notes are on the crystal's structure and ground state.", "In r²SCAN+rVV10, a gap as narrow as this crystal's is often half the real one, or less."]}, "run_times": {"this_property": ["Our DFT code, r²SCAN+rVV10 single point with Bader charges (8 atoms, 144 k-points): 24 s on 4 vCPUs (AMD EPYC)."]}}